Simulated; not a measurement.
{"fragment": "SiI3", "formula": "SiI3", "face": "Mo(111)", "about": "Part of a network of reactions for the thermal atomic layer deposition of Mo on itself. The slab was cut from the crystal at rev-vdW-DF2's lattice (a = 3.149 Å), and is 9.7 Å thick, with its lowest 50% of atoms held. In rev-vdW-DF2 its surface energy is 8% above that of the lowest face that was tried, (110). In rev-vdW-DF2's tests of this slab with Cl, CO and an adatom, a finer k-mesh than the energies' moved an energy of adsorption by up to 0.03 eV (1.5%), a wider cell (where the site was the same) by 0.010 eV (0.6%), and more held layers by 0.06 eV (3.7%), where the percentages are of those energies' mean size.", "method": "Plane-wave PAW DFT. rev-vdW-DF2 made the structures and vibrations, from starts that learned potentials proposed, and r²SCAN+rVV10, optB88-vdW and RPBE are single points on those structures. optB88-vdW is close kin to rev-vdW-DF2, so their agreement shows little, and RPBE has no dispersion, so it binds large fragments too weakly. A star marks what is adsorbed. Each fragment is alone in its cell on a clean face, where a film that grows is crowded and rough. Energies are electronic, with no zero-point energy unless they say so. The slab is Mo84, with its lowest 42 atoms held, in a cell of 1.20 nm² by 27.5 Å, with a dipole correction. Its k-mesh is 2×2 shifted for structures and 3×3 shifted for energies, which are extrapolated from a Gaussian smearing of 0.2 eV. Each energy had a search for lower electronic states. rev-vdW-DF2's also tested for a magnet, and the other methods have spin only where it found one. Free molecules and solids were relaxed in rev-vdW-DF2 too, in cells and meshes of their own, and each method has one cutoff for them and the slab. Atoms count as bonded within 1.22 times the sum of their covalent radii plus 0.1 Å, and hollows of different stacking aren't told apart. Wavenumbers are with the slab held still, so by the reduced mass the stretch of a bond to one of its atoms is too low, by up to about half where that atom is much the lighter.", "search": "The learned potential PET-MAD relaxed 112 starts, which were made by docking it at random sites. Another learned potential relaxed 144 more starts. DFT relaxed 4 of the proposed structures.", "known_errors": ["Against 9 binding energies of H, O and small molecules on Ru, Rh and Ir, derived from measurements, the mean absolute error was 0.33 eV (29% of the mean size) in rev-vdW-DF2, 0.49 (43%) in r²SCAN+rVV10, 0.33 (29%) in optB88-vdW and 0.29 (25%) in RPBE. In rev-vdW-DF2, all of them were too strong. RPBE's error is mostly that of NH₃ and two alkanes, which it binds too weakly or not at all. In rev-vdW-DF2, 7 differences between them of over 0.2 eV (0.61 on average) were 25% off, and 100% had the right sign. So rev-vdW-DF2 missed our pass mark (0.2 eV and 25%, with differences under 50% off and 85% right in sign). Trends between faces are barely tested. No measured case had a halogen, a precursor or a large ligand, or was on Mo or a compound.", "A random 75 early fragments were searched again, about three times as hard and from another seed. In rev-vdW-DF2 that found a state over 0.1 eV lower (3% of a mean formation energy) in 6 of them, by at most 0.8 eV. The larger ones among them had had about 50 to 65 starts on PET-MAD, where later ones have 112."], "first_starts_that_became_something_else_on_PET-MAD": {"3 I* + Si*": 111, "SiI2* + I*": 1}, "formation_energy_eV": {"reaction": "3 HI(g) + SiH4(g) → SiI3* + 3.5 H2(g)", "rev-vdW-DF2": -5.56, "r²SCAN+rVV10": -5.89, "optB88-vdW": -5.64, "RPBE": -4.13, "range": "1.76 eV, 33% of their mean size (0.33 eV without RPBE)", "signs": "agree"}, "in_rev-vdW-DF2": {"bonded": "I to 1 Mo (×3); Si to 4 Mo", "bonds_to_the_slab_Å": {"I1–Mo(s)": [2.84], "Si2–Mo(s)": [2.36, 3.02, 3.06, 3.07], "I3–Mo(s)": [2.83], "I4–Mo(s)": [2.83]}, "own_bonds_Å": {"I1–Si2": 2.7, "Si2–I3": 2.73, "Si2–I4": 2.71}, "bader_charge_e": -0.69, "bader_charges_e": {"I1": -0.38, "Si2": 0.45, "I3": -0.38, "I4": -0.38}, "work_function_eV": {"clean": 4.27, "with_it": 4.24}, "d_band_centre_of_the_bonded_atoms_when_clean_eV": -0.12, "largest_move_of_a_slab_atom_Å": 0.14, "wavenumbers_cm-1": "17 18 19 49 52 58 86 88 108 183 190 328", "poses_and_their_eV_above_it_on_the_structures_mesh": [["I to 1 Mo (×3); Si to 4 Mo", 0.0], ["I to 3 Mo (×2); I to 1 Mo", 0.89]], "structure_Å": "I1 0.00 0.00 2.94; Si2 -1.54 -1.80 1.64; I3 -3.89 -1.35 2.94; I4 -0.78 -4.06 2.94; Mo(s) 0.23 0.19 0.12; Mo(s) -1.49 -1.80 -0.72; Mo(s) -4.09 -1.30 0.12; Mo(s) -0.63 -4.29 0.12"}, "doubts": ["Some of these results are doubtful; see the notes after them."], "notes_on_the_results": {"doubts": ["In DFT 2 of its 4 starts didn't stay whole, and the lowest of those became 3 I* + Si*, so this minimum may be a high and short-lived one, whose energy is no guide to how strongly the face binds it."]}, "run_times": ["a search for a fragment's poses with the learned potential PET-MAD (88 atoms): 418 s on 16 vCPUs (Intel Xeon).", "relaxations with a learned potential, and not DFT (88 atoms): 27 s on one shared H100.", "rev-vdW-DF2 relaxation of a slab, 5 runs (84 to 88 atoms): 71 to 260 s each on 16 vCPUs (AMD EPYC, Intel Xeon).", "rev-vdW-DF2 single point on a slab, with a search for lower electronic states, 3 runs (84 to 88 atoms): 73 to 631 s each on 16 vCPUs (AMD EPYC, Intel Xeon).", "r²SCAN+rVV10 single point on a slab, with a search for lower electronic states, 2 runs (84 to 88 atoms): 220 to 298 s each on 16 vCPUs (AMD EPYC, Intel Xeon).", "optB88-vdW single point on a slab, with a search for lower electronic states, 2 runs (84 to 88 atoms): 70 to 149 s each on 16 vCPUs (AMD EPYC, Intel Xeon).", "RPBE single point on a slab, with a search for lower electronic states, 2 runs (84 to 88 atoms): 80 to 201 s each on 16 vCPUs (AMD EPYC, Intel Xeon).", "rev-vdW-DF2 force constants of an adsorbate by finite differences in the DFT code (88 atoms): 372 s on 16 vCPUs (AMD EPYC)."]}